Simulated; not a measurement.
{"formula": "Sc6Au5", "space_group": "Immm", "property": "optical response and colour of a metal", "method": {"name": "r²SCAN", "program": "dft", "known_error": "In our tests on 21 metals, its reflectance near 633 nm missed the measured one by 4 percentage points in the median, but by 19 to 28 in copper, TiN and AuAl₂, and in an earlier test by 38 in VN."}, "notes": ["The spectrum is that of independent particles, without local fields or spin–orbit coupling. The free electrons' damping isn't calculated, but taken as 0.1 eV. The transitions between bands are smeared by 0.1 eV, and their lifetimes, which would smooth peaks and dips, are left out.", "A reflectance is a flat surface's at normal incidence, and the colour is that of its mirror reflection in daylight. They and ε are means over polarisations. The film is free-standing and has that mean ε, and the sunlight is AM1.5G. The sphere is far smaller than the wavelength, and a value for a range is a mean over photon energy. The dip is the lowest clear local minimum from 390 to 750 nm, and its place is only rough.", "r²SCAN puts the filled d bands of Au too high, so any transitions from them begin too low, in a true metal by some tenths of an eV.", "The lowest plasmon is taken as the first energy at which ε₁ rises through zero with an ε₂ under 2, or under 5 if that zero is sharp. The strongest peak of energy loss can lie far higher. Over 8 eV ε₁ often grazes zero, so the plasmon can be many eV wide, and another zero could have counted. Its energy hasn't been tested against measurement."], "structure": {"cell": {"a": 4.71, "b": 6.777, "c": 14.178}, "sites": [["Sc", "4g", 0, 0.2536, 0], ["Sc", "8l", 0, 0.2487, 0.3382], ["Au", "2b", 0, 0.5, 0.5], ["Au", "4i", 0, 0, 0.1761], ["Au", "4j", 0.5, 0, 0.3354]], "relaxed_in": "r²SCAN", "starting_structure": "a calculated one from the Alexandria database"}, "values": {"unscreened_plasma_energy_of_free_electrons_eV": 3.23, "least_unscreened_plasma_energy_over_polarisations_eV": 2.68, "polarisation_of_plasmon_and_onset": "along b", "lowest_plasmon_eV": 11.92, "interband_onset_eV": null, "reflectance_percent": {"450 nm": 32, "550 nm": 35, "633 nm": 53, "650 nm": 55}, "permittivity_at_633_nm": {"ε1": -4.2, "ε2": 7.3}, "dip_in_reflectance": {"wavelength_nm": 510, "reflectance_percent": 29}, "interband_ε2": {"0.5 eV": 96, "0.75 eV": 64, "1 eV": 28, "1.25 eV": 17, "1.5 eV": 11, "2 eV": 6.9, "3 eV": 7.9, "5 eV": 6.4}, "plasmonic_quality_−ε1/ε2_at_633_nm": 0.58, "colour_CIELAB": {"L*": 68, "a*": 14, "b*": 9, "C*": 17}, "sunlight_absorbed_by_an_opaque_piece_percent": 42, "daylight_through_a_10_nm_film_percent": 55, "width_of_hyperbolic_range_eV": 0.0, "absorption_of_a_small_sphere_in_water_um2_per_um3": {"400 to 700 nm": 27, "700 to 1350 nm": 7.4}, "mean_interband_ε2_from_800_to_2500_nm": 40}, "ground_state": {"method": "r²SCAN", "program": "dft", "energy_above_hull_meV_per_atom": 71, "magnetic_order": "none"}, "notes_on_the_results": {"notes": ["The free electrons' plasma energy is 3.23 eV (2.8 along a, 4.1 along b and 2.7 along c). The plasmon is given for light polarised along b, where the crystal conducts best. That polarisation's ε₁ first rises through zero at 2.29 eV, but with an ε₂ of 5.4 that is too damped to count as a plasmon. The lowest zero that is sharp, or has little loss, is the plasmon at 11.92 eV.", "Up to 8 eV, the mean ε₂ of the transitions between bands has local peaks of 7.9 at 3.0 eV and 11 at 5.8 eV. For light polarised along b, the ε₂ of the transitions between bands is already over 1 at 0.3 eV, the lowest energy that is looked at, so no onset is given. A clear window, in which it stays under 1 just above the plasmon, is looked for only where the plasmon lies under 5 eV.", "At 633 nm, depending on the polarisation, it reflects 55% along a, 52% along b and 52% along c, a contrast of 3 points.", "Between 0.5 and 5 eV, a small sphere of it in water absorbs with its most prominent peak at 2.16 eV, where its cross-section for each volume is 36 μm² per μm³ and ε is −2.4 + 6.2i for the polarisation that absorbs most. The sphere's plasmon needs ε₁ near −3.5 and a small ε₂.", "From 5.88 eV to 5.95 eV, ε₁ is negative for one polarisation and positive for another. But to count as hyperbolic it has to be larger in size than ε₂ in both, and no such range is 0.05 eV wide. Within that stretch it comes nearest at 5.91 eV, where ε is −0.43 + 11i along a, 0.35 + 12i along b and 0.26 + 11i along c."]}, "run_times": {"this_property": ["r²SCAN single point with independent-particle optics (11 atoms, 243 k-points, 177 bands, k·p interpolation between the k-points): 2.2 min on 4 vCPUs (AMD EPYC)."]}}